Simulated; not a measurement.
{"formula": "Tb3Cu3Sb4", "space_group": "I-43d", "property": "large polarons", "method": {"name": "r²SCAN, by Fröhlich's model and Feynman's solution of it, from the band masses, the Born charges and the vibrations at Γ", "program": "our DFT code", "known_error": "In our tests on six simple semiconductors and halides, the electrons' coupling lay within 20% of the value that follows from measurements in five (listed by Devreese, arXiv:cond-mat/0004497) and was half of it in CuCl (whose measured phonon we took from memory), and holes, edges of d or f bands and compounds of Pb, Bi or Po weren't tested; none of those tests used our PAW files with 4f in the core."}, "notes": ["Spin–orbit coupling is left out. Where an edge is made of the levels of Sb, other than s levels, it can change that carrier's mass severalfold, and the other values change with the mass.", "With 4f held in the core, the band edges are those of the other electrons, and the real crystal may have a 4f level between them.", "Masses are in electron masses, at the polar phonons' energy from each band edge, and α is the Fröhlich coupling. The model leaves out short-range forces, which can trap a carrier whatever its α.", "Here k is in the reciprocal vectors of the cell that is given.", "The remaining notes are on the crystal's structure and ground state.", "Tb is calculated as trivalent, with its 4f electrons held in the core, so their moment and levels are left out. Its PAW file is pslibrary's, regenerated with an added f projector that was set by agreement with VASP.", "With spin–orbit coupling a gap in r²SCAN is usually too narrow, so it needn't be nearer the real one than the gap without.", "The ground state's values with spin–orbit coupling are our DFT code's without it, plus the changes that VASP finds in r²SCAN, since our DFT code can't add it with our PAW files that hold 4f electrons in the core."], "caution": "Some of these results are doubtful; see the notes after them.", "values": {"electron_frohlich_coupling": 0.158, "electron_polaron_binding_meV": 2.4, "electron_polaron_mass_m_e": 0.25, "hole_frohlich_coupling": 0.279, "hole_polaron_binding_meV": 4.2, "hole_polaron_mass_m_e": 0.85, "mean_longitudinal_polar_phonon_meV": 15}, "structure": {"cell": {"a": 9.564}, "sites": [["Tb", "12a", 0.375, 0, 0.25], ["Cu", "12b", 0.875, 0, 0.25], ["Sb", "16c", 0.0787, 0.0787, 0.0787]], "relaxed_in": "r²SCAN", "starting_structure": "a calculated one from the Materials Project"}, "ground_state": {"method": "r²SCAN", "program": "our DFT code", "energy_above_hull_meV_per_atom": 0, "magnetic_order_without_4f_moments": "none"}, "notes_on_the_results": {"notes": ["ε∞ is 22.91 and ε₀ is 30.3, and 1/ε∞ − 1/ε₀, as a mean over directions, is 0.0107. The longitudinal polar modes that screen most lie between 9 and 17 meV.", "Electrons, at Γ: the conductivity mass is 0.24, and α uses ⟨√m⟩² = 0.24, over 2 bands. Summed over the polar modes, α is 0.16, and with a mean phonon of 15 meV the length √(ħ/2mω) is 32.4 Å. The polaron is bound by 2.4 meV, and its mass is 0.25.", "Holes, at a point near k = (0.24, 0.05, 0): the conductivity mass is 0.81, and α uses ⟨√m⟩² = 0.74, over 2 bands. Summed over the polar modes, α is 0.28, and with a mean phonon of 15 meV the length √(ħ/2mω) is 18.4 Å. The polaron is bound by 4.2 meV, and its mass is 0.85. By direction and band, the masses run from about 0.27 to 1.8 or more, so one mass stands for them only roughly.", "With so narrow a calculated gap, ε∞ and a light band's mass can be far off, and the polarons' values with them.", "The remaining notes are on the crystal's structure and ground state.", "The ground state's band edges weren't searched for again with spin–orbit coupling, so its gap with that may be too wide.", "Without spin–orbit coupling, a narrow gap in r²SCAN of a compound of Sb, Te, Hg or Tl can be too wide as well as too narrow."]}, "run_times": {"this_property": ["Our DFT code, r²SCAN DFPT Γ-point phonons, permittivity and Born charges with their ground state (20 atoms, 5×5×5 k-mesh): 63 min on 16 vCPUs (Intel Xeon).", "Our DFT code, r²SCAN single point with band energies, 2 runs (20 atoms, 4×4×4 k-mesh): 31 s (bands at 49 k-points) and 2.0 min (bands at 197 k-points) on 16 vCPUs (Intel Xeon).", "Our DFT code, r²SCAN single point with band energies (20 atoms, 4×4×4 k-mesh, bands at 1 k-point): 35 s on 4 vCPUs (Intel Xeon).", "Together these used 17 vCPU-hours."]}}